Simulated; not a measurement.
{"formula": "Pb3GeO5", "space_group": "P2_1", "property": "point defect", "of": {"defect": "interstitial H"}, "method": {"name": "r²SCAN supercell at one k-point, searched from several starting structures in PBEsol, corrected for its size, and set against HSE06's band edges", "program": "VASP 6.6.1, with our DFT code for the band edges and the permittivity, and pydefect 0.10.1 for the correction", "known_error": "Hydrogen's levels were 0.07 eV from measured ones on average in eight semiconductors, though in wide gaps it came out deep where a shallow state is also seen; formation energies were 0.5 eV off for Schottky and Frenkel pairs, nearly all in halides, and a like calculation of neutral oxygen vacancies was 0.8 eV off."}, "notes": ["Charges from +1 to −1 were calculated, in a supercell of 72 atoms whose images lie 11.1 Å apart. There, at one mean-value k-point, away from Γ, VASP relaxed twelve defect structures with PBEsol, and then, with r²SCAN, the best at each charge that the defect held. A relaxation stops, often at its first step in the second functional, once it is predicted to gain under 4 meV more in the first or 8 meV in the second, and that gain is counted. One that runs out of steps may have up to 50 meV left. The size correction (after Kumagai and Oba) uses a static permittivity of 12 to 28 by axis.", "Only its likeliest places were calculated, so a lower one may have been missed. Only the nearest neighbours are listed, so longer bonds may be left out. In such a compound of Pb, HSE06's gap may be too wide as well as too narrow, and the levels' depths err with it. The edges' error also passes into the formation energies of charged states, and of those with a shallow or localised carrier.", "The remaining notes are on the crystal's structure and ground state.", "The gap in r²SCAN is typically 20 to 30% too narrow, by our tests.", "With spin–orbit coupling a gap in r²SCAN is usually too narrow, so it needn't be nearer the real one than the gap without."], "caution": "The crystal's structure or ground state is in some doubt; see the notes after the results.", "structure": {"cell": {"a": 5.314, "b": 10.552, "c": 5.543, "beta": 93.17}, "sites": [["Pb", "2a", 0.0058, 0, 0.019], ["Pb", "2a", 0.0146, 0.7332, 0.4953], ["Pb", "2a", 0.476, 0.2487, 0.0526], ["Ge", "2a", 0.4758, 0.0082, 0.5536], ["O", "2a", 0.1248, 0.6936, 0.8933], ["O", "2a", 0.2, 0.5434, 0.4029], ["O", "2a", 0.3332, 0.0691, 0.8109], ["O", "2a", 0.3296, 0.0904, 0.3058], ["O", "2a", 0.4265, 0.8446, 0.5323]], "relaxed_in": "r²SCAN", "starting_structure": "a measured one from the Crystallography Open Database"}, "values": {"host_band_gap_eV": 3.31, "stable_charges": [1, -1], "transition_levels": [{"charges": "+1/-1", "above_valence_band_eV": 2.63, "below_conduction_band_eV": 0.68}], "formation_energy_with_fermi_level_at_valence_band_top_eV": {"+1": -1.17, "0": 2.04, "-1": 4.08}, "formation_energy_with_fermi_level_in_mid_gap_eV": 0.48, "growth_for_these_energies": {"favours_the_defect": "most", "chemical_potentials_from_elements_at_0_K_eV": {"H": -0.71}, "in_equilibrium_with": ["H₂ gas at 1000 K and 1 bar"]}}, "ground_state": {"method": "r²SCAN", "program": "our DFT code", "energy_above_hull_meV_per_atom": 0, "magnetic_order": "none"}, "notes_on_the_results": {"notes": ["Aligned by the mean electrostatic potential, HSE06's valence-band top lies 0.41 eV below r²SCAN's, and its conduction-band bottom 0.14 eV above r²SCAN's, whose gap is 2.76 eV with the supercell's settings. These values leave out spin–orbit coupling, which narrows the ground state's gap by 0.17 eV. Unless it is said below, a deep level stays put while those edges move, so its depth changes by that edge's shift.", "The level (+1/−1) takes more than one electron at once (negative U), and there the charge 0 lies 0.58 eV higher.", "At a charge of +1, it has 1 O at 0.97 Å. At a charge of −1, it has 1 Ge at 1.63 Å.", "H₂ is taken as no richer than at 1000 K and 1 bar, and all else is at 0 K. Steam and hydrogen's other gaseous compounds are counted only as solids at 0 K, so in a crystal that hydrogen reduces easily the true formation energy is higher. With the Fermi level less than 1.17 eV above the valence-band top its energy is below zero, so it would form until it had pushed the Fermi level back.", "The remaining notes are on the crystal's structure and ground state.", "Learned potentials relaxed some other structures of this formula and put them higher, and DFT didn't calculate them, so one may still be lower."]}, "run_times": {"this_property": ["Our DFT code, r²SCAN single point (18 atoms, 36 k-points): 20 s on 4 vCPUs (Intel Xeon 6975P-C).", "Our DFT code, HSE06 single point with band energies (18 atoms, 45 k-points, bands at 2 k-points): 2.7 min on 16 vCPUs (AMD EPYC).", "Our DFT code, r²SCAN single point with band energies (18 atoms, 64 k-points, bands at 4 k-points): 16 s on 4 vCPUs (AMD EPYC).", "Our DFT code, r²SCAN DFPT Γ-point phonons, permittivity and Born charges with their ground state (18 atoms, 48 k-points, further k-points of its own for the field's response): 83 s on 16 vCPUs (AMD EPYC).", "pydefect, finite-size charge corrections, 12 runs: 2 to 3 s each on 4 vCPUs (AMD EPYC), summing to 34 s.", "Its runs, timed or not, include those on the perfect crystal, and any on an element, but not those behind its hull of competing phases."]}}